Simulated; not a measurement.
{"formula": "MgAl2O4", "space_group": "Cmcm", "property": "point defect", "of": {"defect": "Cl on O's site", "site": ["O", "4c", 0, 0.4518, 0.25]}, "method": {"name": "HSE06 supercell at one k-point, with the atoms held where r²SCAN left them after a search in PBEsol, and corrected for its size", "program": "VASP 6.6.1, with our DFT code for the band gap and the permittivities, and pydefect 0.10.1 for the correction", "known_error": "Twenty donors' levels were 0.13 eV from measured ones on average, but the eight deeper than 0.1 eV were 0.3 off and the worst 1.2."}, "notes": ["Only the nearest neighbours are listed, so longer bonds may be left out.", "The remaining notes are on the crystal's structure and ground state.", "The gap in r²SCAN is typically 20 to 30% too narrow, by our tests."], "caution": "Some of these results are doubtful; see the notes after them.", "values": {"host_band_gap_eV": 7.12, "stable_charges": [1, 0], "further_charges_may_be_stable": true, "transition_levels": [{"charges": "+1/0", "above_valence_band_eV": null, "below_conduction_band_eV": null}]}, "structure": {"cell": {"a": 2.775, "b": 9.17, "c": 9.372}, "sites": [["Mg", "4c", 0, 0.1113, 0.25], ["Al", "8f", 0, 0.3656, 0.0731], ["O", "4a", 0, 0, 0], ["O", "4c", 0, 0.4518, 0.25], ["O", "8f", 0, 0.2699, 0.6101]], "relaxed_in": "r²SCAN", "starting_structure": "a calculated one from the Open Quantum Materials Database"}, "ground_state": {"method": "r²SCAN", "program": "our DFT code", "energy_above_hull_meV_per_atom": 97, "magnetic_order": "none"}, "notes_on_the_results": {"notes": ["Charges from +1 to −1 were calculated, in a supercell of 112 atoms whose images lie 10.7 Å apart. There, at one mean-value k-point, away from Γ, VASP relaxed eleven defect structures with PBEsol, and then, with r²SCAN, the best at each charge that the defect held. A relaxation stops, often at its first step in the second functional, once it is predicted to gain under 4 meV more in the first or 8 meV in the second, and that gain is counted. One that runs out of steps may have up to 50 meV left. The size correction (after Kumagai and Oba) uses a static permittivity of 11.5 to 18.4 by axis. Of three sites it is on the one that is lowest at a charge of +1, by 0.44 and 0.94 eV in PBEsol. Its other charges were started only there, and on another site its levels may differ.", "VASP then ran HSE06 on two of the defect's structures and on the perfect cell, with the atoms held. Those are the states that were stable in r²SCAN or might become so, and the hybrid hasn't tested any other charge. The valence-band top is the perfect cell's highest level, moved by r²SCAN's step from its k-point to the true top, and the gap of 7.1 eV is HSE06's by our DFT code.", "As the Fermi level rises through the gap, the defect's charge goes from +1 to 0. (+1/0) isn't settled: at a charge of 0, the search for a trapped electron found only one that has at most a quarter of its orbital on any one atom, and whose depth this method can't give. It isn't known whether the defect can turn negative.", "Counting from the valence-band top, the study from r²SCAN's energies, in the same gap, has (+1/0) not settled.", "At a charge of +1, it has 2 Al at 2.17 Å and 2 Mg at 2.28 Å, where O had 2 Al at 1.84 Å and 2 Mg at 2.02 Å.", "In HSE06 some of the charge is in a band at a charge of 0, so that state is left out.", "At a charge of −1 the extra electrons spread widely from each of the search's usual starting structures that settled in PBEsol, whose conduction band lies too low. So four distorted starting structures were relaxed again at a k-point where that band lies 0.90 eV higher. The lowest structure that kept those electrons localised was relaxed in r²SCAN at the usual k-point, and kept them there too.", "These further numbers aren't settled. A state at a charge of 0 isn't counted, since some of the charge is in a band. If it is counted, then by HSE06's own states, at +1 and 0, (+1/0) lies 0.36 eV inside the conduction band. The energy of an electron in a wide orbital depends on the cell. At its one k-point, the perfect crystal's lowest empty level lies 0.62 eV above the conduction-band bottom, and the electron gains up to 0.14 eV by exchange with itself.", "HSE06 often makes so wide a gap too narrow, by a few tenths of an eV or, in the widest, by over 2 eV, so levels may lie further from one edge or both than is given, and one just inside the true gap may be missed.", "The remaining notes are on the crystal's structure and ground state.", "The crystal lies 97 meV per atom above another structure of this formula, a measured one (COD 9005807) in space group Fd-3m."]}, "run_times": {"this_property": ["Our DFT code, r²SCAN single point (14 atoms, 80 k-points): 6 s on 4 vCPUs (AMD EPYC).", "Our DFT code, HSE06 single point with band energies (14 atoms, 40 k-points, bands at 3 k-points): 22 s on 16 vCPUs (AMD EPYC).", "Our DFT code, r²SCAN single point with band energies (14 atoms, 225 k-points, bands at 4 k-points): 14 s on 4 vCPUs (Intel Xeon).", "Our DFT code, r²SCAN DFPT Γ-point phonons, permittivity and Born charges with their ground state (14 atoms, 80 k-points, further k-points of its own for the field's response): 14 s on 16 vCPUs (AMD EPYC).", "pydefect, finite-size charge corrections, 15 runs: 2 to 3 s each on 4 vCPUs, summing to 31 s.", "Its runs, timed or not, include those on the perfect crystal, and the semilocal search for the defect's structures."]}}